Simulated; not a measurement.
{"material": "AlN with Ca on 16.7% of the cation sites and Hf on 16.7% of the cation sites, as a (0001) film at +3% biaxial strain", "series": ["AlN with 8 X on cation sites and 8 Hf on cation sites, in a cell of 48 formula units, as a film at +3% strain: the element X changes", "AlN with 8 Ca on cation sites and 8 X on cation sites, in a cell of 48 formula units, as a film at +3% strain: the element X changes", "AlN with n Ca on cation sites and n Hf on cation sites, in a cell of 48 formula units, as a film at +3% strain: the number n changes", "AlN with 8 Ca on cation sites and 8 Hf on cation sites, in a cell of 48 formula units, as a film: the strain changes"], "method": "Plane-wave PAW DFT in our DFT code, with static nuclei, in a neutral periodic cell of 48 formula units, Al32Ca8Hf8N48. Structures were searched with the learned potential PET-MAD, which also proposed the steps, and relaxed on r²SCAN+rVV10's forces at the k-point (¼, ¼, ¼). Values in r²SCAN, PBEsol and LDA are each relaxed again in that functional, on its own lattice, and HSE06's are single points on the r²SCAN+rVV10 structures. Energies, gaps and charges are taken on four k-points that include Γ, after a search for lower electronic states, which also tries spin in the main method, and in the others if the gap is narrow. A gap is between the last filled and the first empty level there, a defect's included. The smooth cutoff is centred at 570 eV, or 510 eV in HSE06. The film is a bulk cell with no surfaces, whose plane is held at this strain from the same composition's stress-free wurtzite phase (positive is tensile). Its height is free. The cations are in one fixed quasi-random arrangement. Coordinations are Hoppe's effective ones, with their weighted bond lengths. The dopants' and vacancies' sites aren't searched again in the reversed state, so it can differ in energy. Uniform reversal is a climbing elastic band on which the columns of atoms along c are held in step. The atoms are otherwise free. A barrier is its top over the starting state. That top wasn't tested for a second unstable direction, so a lower way may lie beside it. The polarisation is half the charge that a reversal moves along c, by Berry phases. Those phases, and the images' and the reversed state's energies, are at (¼, ¼, ¼). The steepest slope is the field along c at which the band's own path would run downhill throughout. Nothing is relaxed in a field, so it only estimates the intrinsic coercive field. Real films switch by nuclei and moving walls, at lower fields. The free path holds no atoms, and its barrier depends on the cell's size. It was searched with PET-MAD, on which its way between the saddles rests. The other methods have only the saddle that is highest in the main one.", "known_errors": ["The checks against measurements give mean differences, for r²SCAN+rVV10 unless another method is named. Our marks were set beforehand. A value's is in brackets, and changes between compositions or stresses have to be within 50% of their size, with 80% going the right way.", "The polarisation, against the remanent one of AlScN, AlBN, AlYN, AlGdN, GaScN and ZnMgO films: 7% off on 15 values (mark 10%); the changes are 37% off; 6 of 6 go the right way. This met our marks.", "The steepest slope of a uniform reversal's energy against its polarisation, in stress-free cells, against alloy films' coercive fields: 4.0 times as large on 9 values (mark 50%). This missed our marks. In clamped AlScN it's 6 times. Films switch by nuclei and moving walls.", "That slope's relative changes, against those of coercive fields: the changes are 39% off; 12 of 14 go the right way. This met our marks.", "Barriers have no measured values. Other dopants weren't checked, nor the effects of vacancies.", "VASP's r²SCAN+rVV10 differs by 1% on 6 barriers (of 228 meV per formula unit on average).", "In undoped crystals, on 24 barriers (of 409 meV per formula unit on average), the differences from the RPA are 3% for r²SCAN+rVV10, 4% for r²SCAN, 8% for PBEsol, 4% for LDA and 2% for HSE06.", "The free path is searched twice, the second time harder, and the lower sound one is kept. ", "Our DFT code warns that the Berry phases' mesh is coarse, but 2×2×4 k-points changed 7 polarisations by 0.2% at most.", "Another quasi-random arrangement of the dopants changed 12 uniform barriers by 4% on average, and 19 meV per formula unit at most."], "starting_state": {"r²SCAN+rVV10": {"a_A": 3.397, "c_A": 4.97, "c_over_a": 1.463, "mean_u": 0.4043, "least_and_most_buckling_of_a_column_A": [0.1, 0.65], "volume_per_cation_site_A3": 24.83, "by_element": {"Al": {"coordination": 3.8, "bond_A": 1.931, "bader_charge_e": 2.48}, "Ca": {"coordination": 4.3, "bond_A": 2.316, "bader_charge_e": 1.44}, "Hf": {"coordination": 4.0, "bond_A": 2.069, "bader_charge_e": 2.32}, "N": {"coordination": 3.5, "bond_A": 1.968, "bader_charge_e": -2.28}}, "mean_stress_in_the_plane_GPa": 7.7}, "gap_eV": {"r²SCAN+rVV10": 2.04, "HSE06": 2.83}}, "uniform_reversal": {"by the layered hexagonal structure": {"motion": "Each buckled layer flattens, and buckles the other way.", "barrier_meV_per_formula_unit": {"r²SCAN+rVV10": 150.1, "r²SCAN": 160.6, "PBEsol": 115.7, "LDA": 109.1, "HSE06": 155.9}, "polarisation_uC_per_cm2": {"r²SCAN+rVV10": 94.7, "r²SCAN": 95.5, "PBEsol": 92.3, "LDA": 92.3}, "steepest_slope_as_a_field_there_and_back_MV_per_cm": {"r²SCAN+rVV10": [17.0, 16.9], "r²SCAN": [17.9, 17.6], "PBEsol": [13.8, 13.7], "LDA": [13.5, 13.4]}, "reversed_state's_energy_meV_per_formula_unit": {"r²SCAN+rVV10": -17.6, "r²SCAN": -16.0, "PBEsol": -17.0, "LDA": -18.6}, "r²SCAN+rVV10": {"anions'_mean_travel_against_the_cations_A": 0.936, "effective_charge_of_an_anion_over_that_travel_e": -3.14, "images": {"charge_switched_uC_per_cm2": [0.0, 6.6, 15.7, 29.1, 46.8, 67.6, 90.0, 118.5, 143.1, 160.8, 173.3, 182.7, 189.5], "energy_meV_per_formula_unit": [0.0, 7.2, 28.6, 63.7, 104.3, 137.2, 149.9, 130.1, 86.7, 45.7, 13.0, -9.6, -17.6], "largest_force_left_eV_per_A": 0.04}}, "top": {"r²SCAN+rVV10": {"a_A": 3.397, "c_A": 4.5, "c_over_a": 1.325, "mean_u": 0.4941, "least_and_most_buckling_of_a_column_A": [-0.01, 0.07], "volume_per_cation_site_A3": 22.49, "by_element": {"Al": {"coordination": 3.8, "bond_A": 1.924, "bader_charge_e": 2.5}, "Ca": {"coordination": 4.7, "bond_A": 2.241, "bader_charge_e": 1.39}, "Hf": {"coordination": 4.5, "bond_A": 2.076, "bader_charge_e": 2.33}, "N": {"coordination": 3.7, "bond_A": 1.972, "bader_charge_e": -2.29}}, "mean_stress_in_the_plane_GPa": -8.5}, "gap_eV": {"r²SCAN+rVV10": 1.17, "HSE06": 1.88}}}}, "lowest_free_path_found": {"search": "PET-MAD relaxed 10 paths, towards 1 reversed state. The one that was kept, by its r²SCAN+rVV10 top, began as the route by the layered hexagonal structure, taken by single columns. It has 18 high summits in PET-MAD, of which r²SCAN+rVV10 refined 1.", "barrier_meV_per_formula_unit": {"r²SCAN+rVV10": 36.7, "r²SCAN": 36.7, "PBEsol": 32.8, "LDA": 32.2, "HSE06": 35.8}, "r²SCAN+rVV10": {"barrier_eV_per_cell": 1.76, "barrier_over_the_lowest_uniform_one": 0.24, "columns_at_the_top": {"under a fifth of the way": 10, "on their way": 3, "over four fifths of the way": 11}}, "top": {"r²SCAN+rVV10": {"a_A": 3.397, "c_A": 4.943, "c_over_a": 1.455, "mean_u": 0.4994, "least_and_most_buckling_of_a_column_A": [-0.58, 0.6], "volume_per_cation_site_A3": 24.7, "by_element": {"Al": {"coordination": 3.9, "bond_A": 1.929, "bader_charge_e": 2.48}, "Ca": {"coordination": 4.4, "bond_A": 2.32, "bader_charge_e": 1.44}, "Hf": {"coordination": 4.1, "bond_A": 2.072, "bader_charge_e": 2.34}, "N": {"coordination": 3.5, "bond_A": 1.965, "bader_charge_e": -2.28}}, "mean_stress_in_the_plane_GPa": 6.1}, "gap_eV": {"r²SCAN+rVV10": 2.44, "HSE06": 3.2}}}, "changes": {"from": "AlN with Ca on 16.7% of the cation sites and Hf on 16.7% of the cation sites, as a (0001) film at 0% biaxial strain", "the barrier to uniform reversal by the layered hexagonal structure, in meV per formula unit": {"r²SCAN+rVV10": -162.2, "r²SCAN": -159.8, "PBEsol": -157.3, "LDA": -162.2, "HSE06": -160.2, "methods_agree_on_the_sign": "yes"}, "the barrier on the lowest free path found, in meV per formula unit": {"r²SCAN+rVV10": -2.8, "r²SCAN": 0.0, "PBEsol": -6.3, "LDA": -9.2, "HSE06": 1.1, "methods_agree_on_the_sign": "too close to tell"}, "the polarisation that reverses by the layered hexagonal structure, in μC/cm²": {"r²SCAN+rVV10": -17.5, "r²SCAN": -16.9, "PBEsol": -19.0, "LDA": -20.0, "methods_agree_on_the_sign": "yes"}}, "r²SCAN+rVV10_structure_at_the_top_by_the_layered_hexagonal_structure": {"cell_A": [[10.191, 0.0, 0.0], [0.0, 11.767, 0.0], [0.0, 0.0, 9.001]], "fractional_positions": {"Al": "0.0024 0.0188 0.9771; 0.1595 0.2509 0.9814; 0.9967 0.1609 0.2404; 0.9930 0.0056 0.4766; 0.1568 0.2512 0.4729; 0.9955 0.1706 0.7138; 0.1542 0.4151 0.7184; 0.9886 0.6757 0.2323; 0.1635 0.9319 0.2296; 0.9890 0.5017 0.4805; 0.9847 0.6693 0.7187; 0.1587 0.9213 0.7254; 0.3282 0.1668 0.2352; 0.5043 0.4076 0.2382; 0.5033 0.2474 0.4847; 0.3342 0.4976 0.9735; 0.5104 0.7338 0.9566; 0.5101 0.9159 0.2333; 0.5202 0.7477 0.4984; 0.5145 0.9057 0.7269; 0.8380 0.2453 0.9669; 0.6677 0.1617 0.2437; 0.6755 0.9950 0.4802; 0.8306 0.2430 0.4874; 0.6708 0.1608 0.7168; 0.8364 0.4092 0.7191; 0.6656 0.4915 0.9614; 0.8379 0.9279 0.2232; 0.6740 0.4973 0.4952; 0.8286 0.7600 0.4862; 0.6845 0.6626 0.7263; 0.8417 0.9274 0.7290", "Ca": "0.1630 0.4131 0.2267; 0.3454 0.9953 0.9761; 0.3470 0.0004 0.4799; 0.3172 0.1571 0.7230; 0.5051 0.4163 0.7254; 0.3334 0.6822 0.7272; 0.6658 0.0056 0.9768; 0.8208 0.7660 0.9701", "Hf": "0.9965 0.4990 0.9665; 0.1598 0.7601 0.9745; 0.1542 0.7564 0.4783; 0.5008 0.2526 0.9776; 0.3427 0.6702 0.2241; 0.3307 0.4933 0.4856; 0.8276 0.4055 0.2334; 0.6734 0.6622 0.2281", "N": "0.9976 0.0047 0.2315; 0.1563 0.2297 0.2327; 0.9928 0.1672 0.4773; 0.1452 0.4194 0.4798; 0.0072 0.0106 0.7157; 0.1379 0.2626 0.7153; 0.9994 0.1768 0.9711; 0.1720 0.4163 0.9650; 0.9770 0.5190 0.2205; 0.1550 0.7540 0.2248; 0.9831 0.6620 0.4731; 0.1447 0.9211 0.4612; 0.9915 0.5037 0.7231; 0.1320 0.7621 0.7211; 0.0004 0.6655 0.9715; 0.1454 0.9257 0.9873; 0.3396 0.9968 0.2296; 0.5054 0.2466 0.2297; 0.3307 0.1971 0.4598; 0.5151 0.4127 0.4687; 0.3353 0.9514 0.7249; 0.5147 0.2332 0.7273; 0.3199 0.1846 0.9919; 0.4987 0.4259 0.9851; 0.3557 0.5004 0.2302; 0.5107 0.7543 0.2314; 0.3416 0.6742 0.4692; 0.5314 0.8996 0.4721; 0.3099 0.4953 0.7143; 0.5342 0.7454 0.7187; 0.3384 0.6610 0.9840; 0.5134 0.8816 0.9807; 0.6719 0.0012 0.2421; 0.8339 0.2344 0.2335; 0.6673 0.1650 0.4733; 0.8341 0.4111 0.4767; 0.6723 0.0004 0.7091; 0.8307 0.2485 0.7149; 0.6791 0.1867 0.9806; 0.8247 0.4066 0.9717; 0.6594 0.4874 0.2295; 0.8382 0.7651 0.2361; 0.6755 0.6576 0.4716; 0.8399 0.9199 0.4836; 0.6953 0.5060 0.7207; 0.8326 0.7553 0.7077; 0.6557 0.6437 0.9792; 0.8570 0.9401 0.9621"}}, "run_times": ["one route's r²SCAN+rVV10 relaxations and elastic bands in our DFT code, with starts and steps from PET-MAD (96 atoms): 849 s on 8 vCPUs (AMD EPYC 9755).", "a search for paths with PET-MAD, and its r²SCAN+rVV10 saddles in our DFT code, 2 runs (96 atoms): 2,765 to 7,935 s each on 16 vCPUs (AMD EPYC 9755).", "r²SCAN+rVV10 single points in our DFT code, with a search for lower electronic states and Bader charges (96 atoms): 704 s on 8 vCPUs (AMD EPYC 9755).", "the phases, bands and saddle relaxed again in r²SCAN, in our DFT code, with steps from PET-MAD (96 atoms): 698 s on 8 vCPUs (AMD EPYC 9755).", "r²SCAN single points in our DFT code, with a search for lower electronic states (96 atoms): 391 s on 8 vCPUs (AMD EPYC 9755).", "the phases, bands and saddle relaxed again in PBEsol, in our DFT code, with steps from PET-MAD (96 atoms): 375 s on 8 vCPUs (AMD EPYC 9755).", "PBEsol single points in our DFT code, with a search for lower electronic states (96 atoms): 75 s on 8 vCPUs (AMD EPYC 9755).", "the phases, bands and saddle relaxed again in LDA, in our DFT code, with steps from PET-MAD (96 atoms): 436 s on 8 vCPUs (AMD EPYC 9755).", "LDA single points in our DFT code, with a search for lower electronic states (96 atoms): 76 s on 8 vCPUs (AMD EPYC 9755).", "HSE06 single points in our DFT code, with a search for lower electronic states (96 atoms): 64 s on one H100.", "r²SCAN+rVV10 single points in our DFT code, with a search for lower electronic states and Berry phases (96 atoms): 631 s on 8 vCPUs (AMD EPYC 9755).", "r²SCAN single points in our DFT code, with a search for lower electronic states and Berry phases (96 atoms): 631 s on 8 vCPUs (AMD EPYC 9755).", "PBEsol single points in our DFT code, with a search for lower electronic states and Berry phases (96 atoms): 147 s on 8 vCPUs (AMD EPYC 9755).", "LDA single points in our DFT code, with a search for lower electronic states and Berry phases (96 atoms): 146 s on 8 vCPUs (AMD EPYC 9755)."]}